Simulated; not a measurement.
{"formula": "RbVBr3", "space_group": "P-3c1", "property": "refractive index and optical absorption", "method": {"name": "r²SCAN+U+rVV10 by independent particles, moved to HSE06's gap, without excitons, local fields, phonons or spin–orbit coupling", "program": "dft", "known_error": "We have no test on magnets, and in our tests on 54 other crystals with direct gaps over 1.2 eV, it missed the refractive index measured below the gap by 3% on average."}, "notes": ["In a magnet one shift for all transitions is crude, and those within an ion's own shell, which colour many such crystals, are missing.", "The onsets share the error of HSE06's gap. In our tests on 44 magnetic insulators of 3d metals, HSE06 missed the measured gap, mostly an edge of absorption, by 0.7 eV on average, and was usually too wide.", "The remaining notes are on the crystal's structure and ground state.", "In our tests on five chlorides and bromides, the gap in r²SCAN with a U was up to 1.5 eV too narrow.", "r²SCAN+U+rVV10 can choose the wrong magnetic order, or give one to a crystal that really has none."], "values": {"refractive_index_at_long_wavelengths": 1.83, "electronic_permittivity": 3.34, "refractive_index_at_589_nm": 1.86, "refractive_index_at_589_nm_by_polarisation": {"across c": 1.85, "along c": 1.89}, "birefringence_at_long_wavelengths": 0.042, "birefringence_at_589_nm": 0.049, "abbe_number": 33, "onset_of_direct_absorption_at_1_per_μm_eV": 4.23, "onset_above_band_gap_eV": 0.13, "onset_of_direct_absorption_at_10_per_μm_eV": 5.16, "direct_absorption_at_589_nm_per_μm": 0, "efficiency_of_an_ideal_solar_cell_0.5_μm_thick_by_direct_absorption_percent": 0.0}, "structure": {"cell": {"a": 12.775, "c": 6.285}, "sites": [["Rb", "6f", 0.3324, 0, 0.25], ["V", "2b", 0, 0, 0], ["V", "4d", "1/3", "2/3", 0.0387], ["Br", "6f", 0.8343, 0, 0.25], ["Br", "12g", 0.1675, 0.5012, 0.7892]], "relaxed_in": "r²SCAN+U+rVV10 (U = 1 eV on V)", "starting_structure": "a calculated one from the Materials Project"}, "ground_state": {"method": "r²SCAN+U+rVV10", "program": "dft", "energy_above_hull_meV_per_atom": 0, "magnetic_order": "antiferromagnetic"}, "notes_on_the_results": {"notes": ["Every transition is moved up by 0.99 eV, which makes the least direct gap 4.18 eV, as in HSE06. The band gap in HSE06 is 4.11 eV, and without phonons nothing is absorbed between the two.", "The transition across r²SCAN+U+rVV10's least direct gap, at M, is forbidden or nearly so: its Kane energy 2|p|²/m is under 0.01 eV. The first transition at that point whose mean Kane energy is 1 eV or more lies 1.80 eV higher.", "The polarisations' onsets lie close together: their spread, from where one reaches 1 per μm to where all do, is 0.02 eV.", "Up to 11 eV, the mean ε₂, smoothed by 0.1 eV, has 5 peaks, of which the lowest in energy and the most prominent are 0.26 at 4.4 eV, 1.8 at 6.1 eV, 4.4 at 7.4 eV and 4.5 at 9.9 eV."]}, "run_times": {"this_property": ["HSE06 single point with band energies (30 atoms, 9 k-points, bands at 6 k-points, spin-polarised): 65 s on 32 vCPUs (AMD EPYC).", "r²SCAN+U+rVV10 single point with independent-particle optics (30 atoms, 45 k-points, 315 bands, k·p interpolation between the k-points, spin-polarised): 2.6 min on 16 vCPUs (AMD EPYC).", "r²SCAN+U+rVV10 single point with independent-particle optics (30 atoms, 45 k-points, 1 k-point for the optics, 95 empty bands, spin-polarised): 90 s on 16 vCPUs (AMD EPYC).", "Together these used 1.7 vCPU-hours."]}}